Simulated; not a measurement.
{"formula": "V5Si", "space_group": "Cmmm", "property": "barrier to an atom's migration", "of": {"atom": "V", "mechanism": "vacancy", "path": "the easiest that leads in all three directions"}, "method": {"name": "r²SCAN in a supercell, on paths from nudged elastic bands in the learned potential PET-OMat", "program": "The DFT code, with UPET 0.3.1 and ASE 3.30 for the paths", "known_error": ""}, "notes": ["The barrier is the least energy, above the lowest form of one isolated vacancy, at which the hops that were found join into one network in three directions. The energy to make the vacancy, its binding to other defects, and zero-point motion are left out.", "The supercell has 96 atoms and repeats every 10.3 Å, with the crystal's lattice held. The vacancy is neutral, since the crystal is a metal.", "The potential's own figures come from structures that the learned potential PET-OMat relaxed and DFT didn't. The potential was trained on PBE.", "For such a defect a potential can be much farther from DFT than for a simple ion in a salt. PET-OMat takes no spins as input, and learned mostly from parallel ones.", "An element's sites are numbered in the order in which the structure lists them.", "The search follows a limited number of forms and hops, and can miss a lower path.", "Fixed settings of the search for hops, unless a run says otherwise: BFGS relaxes the defect's forms to 0.015 eV/Å or for 150 steps, whichever comes first. Each hop is first relaxed halfway along, in up to 5 of the roomiest ways past the atoms in between. Only hops that may bear on a barrier, and a few more, get a band, by one of those ways. Another way gets one only if its middle lies below that band's top, so a lower way can be missed. A band starts with 5 to 9 images between its ends, and has springs of 1 eV/Å² and the improved tangent. FIRE moves it to 0.3 eV/Å or for 25 steps, and then, with its top image climbing and looser limits for the others, to 0.04 eV/Å or for 80 steps. A band that passes a resting place is split there. A top image that hasn't settled is then moved on its own, by BFGS. A hop is given up if its ends relax to other places, if over 0.12 eV/Å is left on its top image, or if an atom jumps over 2.2 Å between images. In a larger cell BFGS relaxes each form and saddle to 0.01 eV/Å or for 110 steps, with a saddle kept from moving along its unstable mode, or along its band if none is found. It counts as lost there if its fastest atom's distance to one of its 4 nearest neighbours changes by over 0.3 Å. Any band still running 120 minutes into the search is stopped, and so is any relaxation at 180 minutes.", "Fixed settings of the denser bands in PET-OMat: up to 12 hops that still have no saddle, and may decide the easiest path or the barrier that was asked for, get such bands from two starts, and keep the lower. Those have 7 to 35 images between their ends, whatever number the run has set, and springs of 5 eV/Å². FIRE moves them whole for up to 250 steps, and only then do their top images climb, by BFGS. They are given up 220 minutes into the search, and in this potential the search's other two limits on time are 180 minutes longer than usual.", "Fixed settings of DFT's correction of a hop: it takes up to 10 quasi-Newton steps, which start from the potential's force constants and move no atom over 0.2 Å. They end once the next is predicted to change the energy by under 0.02 eV, or 0.06 after the last that is allowed, and that change is added. A saddle whose first forces reach 0.15 eV/Å (rms) is also tested by a step off it, if any step is left."], "caution": "Some of these results are doubtful; see the notes after them.", "values": {"barrier_in_all_three_directions_eV": 1.73, "hops_calculated_in_DFT": [{"between": "V3 and V2", "length_Å": 2.57, "direction": "along ⟨101⟩", "saddle_above_the_lowest_form_eV": 1.52}, {"between": "V3 and V2", "length_Å": 2.62, "direction": "in the bc plane", "saddle_above_the_lowest_form_eV": 1.73}], "energy_above_the_lowest_form_eV": {"V1": 0.0, "V3": 0.33}, "neighbours_of_the_moving_atom": {"at_the_limiting_saddle": "8 V at 2.45 to 2.79 Å, 2 more V at 2.88 to 3.03 Å and 3 Si at 3.35 to 3.65 Å", "nearest_other_atom_there": "V at 3.52 Å", "nearest_V_there_had_they_not_moved": "2.41 to 2.84 Å", "nearest_V_when_it_is_on_its_lattice_site": "10 at 2.57 to 2.92 Å"}, "by_the_learned_potential_alone": {"barrier_in_all_three_directions_without_size_correction_eV": 1.48, "energies_along_the_limiting_hop_without_size_correction_eV": [0.12, 0.38, 0.71, 1.1, 1.48, 1.17, 0.89], "limiting_hop_bows_by_Å": 0.0}}, "structure": {"cell": {"a": 4.076, "b": 12.319, "c": 3.12}, "sites": [["V", "2a", 0, 0, 0], ["V", "4i", 0, 0.3305, 0], ["V", "4j", 0, 0.1595, 0.5], ["Si", "2c", 0.5, 0, 0.5]], "relaxed_in": "r²SCAN", "starting_structure": "a calculated one from the Alexandria database"}, "ground_state": {"method": "r²SCAN", "program": "dft", "energy_above_hull_meV_per_atom": 69, "magnetic_order": "antiferromagnetic", "kind_of_order_is_decided_in_this_method": false}, "notes_on_the_results": {"notes": ["As the potential relaxes it in this supercell, without DFT, the vacancy is lowest at V1. It is 0.12 eV higher at V3 and 0.89 eV higher at V2.", "For the vacancy, DFT's energy is that of a structure which the potential relaxed and DFT didn't, since DFT's forces on it were already small. The path also needs 1 other kind of hop, with a lower saddle, which this calculation left to the potential. Only hops between V's own sites were tried, though in an alloy a path through another element's may be lower.", "The barrier isn't corrected for the strain between the defect and its periodic copies, which is often worth 0.1 eV. The potential's correction, from a cell of 288 atoms (16.0 Å), wasn't applied, since the potential misses r²SCAN's energy for a form or saddle here by over 0.2 eV. The potential's own barrier is about the same in both cells, at 1.48 and 1.49 eV.", "The supercell's net moment is 1.3 μB with the vacancy at rest, and 0.9 at the saddle, where the moving V has 0.4. Each was started from one pattern of spins, and other states of the spins or orbitals, which weren't searched, could shift the barrier. Hops that differ only in the spins of their two sites count as one, so another of them may be lower.", "On the potential's vacancy and saddle, r²SCAN found forces of 0.08 eV/Å (rms). Relaxing the saddle in r²SCAN moved atoms by up to 0.06 Å. That took 1 step for the saddle.", "Of 9 candidate hops, the potential has a finished band for 4. With no correction for the cell's size, it has the limiting hop's top at 1.48 eV. The lowest hops that this calculation left to the potential are one from V1 to V3, of 2.51 Å in the bc plane, with its top at 0.89 eV; one from V3 to V3, of 3.02 Å in the ab plane, at 2.08 eV. Those with no finished band include one from V1 to V1, of 3.12 Å along c, whose roughly relaxed middle lies at 2.23 eV.", "The easiest path, which crosses the crystal along c, takes 1.04 eV, by a calculation that rests partly on structures which only the potential relaxed.", "In the supercell the potential has 0.89 eV for the saddle that limits its own easiest path, and on the same structures, with no atom moved, a second potential, MACE-MPA-0, has 0.96 eV.", "The remaining notes are on the crystal's structure and ground state.", "The magnetic order is undecided, since the lowest states are too close to rank with confidence. Only some starts reach its moments, and DFT often gives such a metal moments that the real one lacks, so this one's may not be real."]}, "run_times": {"this_property": ["The learned potential PET-OMat, relaxations and nudged elastic bands for a vacancy's hops, then single points of the smaller cell in MACE-MPA-0 (95 atoms, at least 4 paths, minima and saddles relaxed again with 287 atoms): 4.3 min on 16 vCPUs (AMD EPYC).", "The learned potential PET-OMat, finite-difference Hessian to precondition DFT's steps, 4 runs (95 atoms): 53 to 92 s each on 4 vCPUs (AMD EPYC), summing to 4.7 min.", "r²SCAN single point, 7 runs (95 atoms, 48 k-points, spin-polarised): 2.5 to 12 min each on 16 vCPUs (AMD EPYC), summing to 48 min.", "Together these used 14 vCPU-hours."]}}